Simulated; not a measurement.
{"defect": "La in place of Hf", "place": "10.6 Å from the electrode's outer plane at interface 2, in the monoclinic HfO₂", "stack": "monoclinic HfO₂(010) between Mo(110) electrodes with 5.6 more O per nm²", "series": ["La in place of the oxide's cation, in a stack of monoclinic HfO₂(010) between Mo(110) electrodes with 5.6 more O per nm², by its depth", "Impurities in place of the oxide's cation in the middle of the oxide, in a stack of monoclinic HfO₂(010) between Mo(110) electrodes with 5.6 more O per nm², by the element", "La in place of the oxide's cation in the middle of the oxide, for monoclinic HfO₂ between electrodes, by the electrode"], "model": "The clean cell has 255 atoms and an area of 107 Å², with sides of 10.6 and 10.2 Å. It repeats the electrode and the oxide with no vacuum, so it's a shorted capacitor with two interfaces, whose outer planes of metal are 21.5 Å apart. The electrode is 5 atomic planes of bcc Mo(110). It's strained by +2.5% and −1.0% in the plane, to fit the oxide, which has r²SCAN's lattice. The oxide has 6 O atoms beyond its formula for each interface. From interface 1 to 2, its planes of 8 cations have 14, 16, 16, 16, 16, 16, 16 and 14 O atoms before, between and after them. The learned potential PET-MAD annealed its faces from 2200 K, with springs that kept the electrode whole and the layers from mixing. r²SCAN took the lowest of 3 such stacks, tried 14 local disturbances on it (none of the last round lowered it by over 0.06 eV), and relaxed its atoms and period. It is one model, and a real interface has many structures.", "method": "Plane-wave PAW DFT, with waves that fade out about a cutoff of 510 eV and end at 561, a shifted 2×2×1 k-mesh and 0.2 eV of Gaussian smearing, extrapolated to none. The meta-GGA r²SCAN and the screened hybrid HSE06 each relaxed all the atoms, and the meta-GGA LAK is a single point on r²SCAN's structures. Each functional's last run had a search for lower electronic states, and a free spin unless a note says otherwise. A hybrid gives the oxide the widest gap of these, and is the least suited to the metal. The learned potential PET-MAD relaxed 14 starts at this site. r²SCAN relaxed 3 of the resulting forms, and then the lowest with its ions moved as for a higher and a lower charge. HSE06 began from r²SCAN's lowest, from any near rival of another charge, and with those moves if a level lay near the Fermi level. Before r²SCAN's lowest form was chosen, another learned potential relaxed 64 distortions of the best so far, which gave no new form to try. The lattice is the clean stack's. Every formation energy includes r²SCAN's step to a 4×4×1 mesh, which is +0.00 eV. The oxide's band edges are its bulk's in the same functional, lined up by the potential at its inner atoms. The cell is neutral, so any charge on the defect comes from the electrodes, whose Fermi level sets it. Every value is for this cell's 9.4 × 10¹³ defects per cm², with no correction to a lone defect. Inside the oxide that density favours smaller charges, lowers a positive defect's levels and raises a negative one's. No value has vibrations or temperature.", "known_errors": "Against 10 measured barriers for electrons, in stacks with stoichiometric interfaces, HSE06 was 1.34 eV off on average (42% of their size), mostly too low. That failed our check, as it did no better between like cases than predicting no change. Against 8 measured barriers for electrons, in stacks with oxidised interfaces, HSE06 was 0.80 eV off on average (25% of their size), mostly too low. That failed our check, as it did no better between like cases than predicting no change. A defect's shift of the barrier had the measured sign in 9 of 9 cases in HSE06, as a median over sites, though 7 of those medians were under 0.1 eV. No formation energy or size of a shift was checked. Where this model's barriers differ from a real gate's, a defect inside the oxide can take another charge there, and its energy differs by about its charge times that. In r²SCAN, doubling the cell's area (at one k-point) lowered the formation energies of charged defects inside the oxide by 0.07 to 0.21 eV in HfO₂ (four cases, averaging 3.5% of their mean size) and by 0.4 to 0.5 eV in SiO₂ (three, 23%). It moved two in amorphous Al₂O₃ by −0.1 and +0.7 eV, the second of which had rebuilt the small cell's glass, and two at an interface by up to 0.06 eV. A harder search, from other random starts, agreed within 0.02 eV in 22 of 23 sampled cases, and lowered one O vacancy in a glass by 1.4 eV (23%). Both used only PET-MAD. Further starts from another learned potential lowered 5 of 50 cases by over 0.1 eV, by a median of 0.4 eV (19%) and up to 4.8, and the method says whether this case had those. No search annealed, so a lower form can still be missed, above all in a glass.", "conventions": "A formation energy exchanges atoms with double hcp La and hcp Hf. A solid element has its r²SCAN structure and no spin, and a hybrid's energy for a metal is a doubtful zero. Edges and peaks count from the Fermi level, and the near atoms' places from the defect, with z rising through the oxide from interface 1 to 2. The barrier runs from the Fermi level to the oxide's conduction edge, and HSE06's is for its own relaxed stack. The bands' shift fades towards a far electrode because the two are shorted. A peak is one in the density of Kohn–Sham states on the oxide's atoms near the defect, between −5 and +2.8 eV, and isn't a charge transition level. An orbital of both spins that lay wholly on those atoms would count as two states. The defect's charge state counts from the clean site, and is inferred from the count of electrons, the spin and the electrode's gain of Bader electrons, where those agree. Other charge states are given if they were found within 0.7 eV in r²SCAN, or 0.35 in HSE06. The electrode's gain is a tenth to four fifths of the charge, since the oxide's polarisation offsets part of it, and its outer layer can take part.", "the_site_in_the_clean_stack_in_r²SCAN": [{"atom": "Hf161", "bonds_angstrom": ["O 2.04", "O 2.05", "O 2.14", "O 2.14", "O 2.16", "O 2.23", "O 2.25"], "bader_charge": 2.73}], "formation_energy_eV": {"HSE06": 1.14, "LAK": 1.66, "r²SCAN": 1.23}, "inferred_charge_state": {"HSE06": "−1", "LAK": "−1", "r²SCAN": "−1"}, "electron_barrier_of_the_clean_interface_eV": {"HSE06": 1.55, "LAK": 1.36, "r²SCAN": 1.21}, "agreement_of_the_functionals": {"formation_energy": "the same sign in all, with a spread of 0.52 eV, or 39% of its mean size"}, "relaxed_structure": {"HSE06": {"bonds_angstrom": {"La256": {"O153": 2.23, "O177": 2.27, "O149": 2.32, "O164": 2.4, "O175": 2.42, "O145": 2.43, "O171": 2.43}}, "largest_move_of_a_host_atom_angstrom": {"within 5 Å": 0.28, "beyond": 0.09}, "near_atoms_angstrom": {"La256": [0.0, 0.0, 0.0], "O153": [-0.08, -1.99, -1.01], "O177": [0.89, -1.02, 1.82], "O149": [1.35, 1.08, -1.55], "O164": [-1.98, -1.11, 0.77], "O175": [-1.4, 1.51, 1.29], "O145": [-1.5, 1.04, -1.61], "O171": [1.47, 1.53, 1.2], "Hf156": [-1.85, -2.8, -0.36], "Hf181": [2.61, 0.04, 2.28], "Hf139": [0.01, 2.37, -2.55], "Hf187": [0.01, 2.3, 2.65], "Hf180": [-2.72, 0.03, 2.24], "Hf158": [-2.66, 2.32, -0.35], "Hf159": [2.67, 2.34, -0.37], "O141": [2.58, -1.67, -1.87], "O155": [-0.88, 3.35, -0.98]}}, "r²SCAN": {"bonds_angstrom": {"La256": {"O153": 2.24, "O177": 2.27, "O149": 2.32, "O164": 2.41, "O145": 2.43, "O175": 2.44, "O171": 2.44}}, "largest_move_of_a_host_atom_angstrom": {"within 5 Å": 0.3, "beyond": 0.09}}}, "electrons": {"HSE06": {"oxide_edges_nearest_the_defect_in_the_clean_stack_eV": {"valence": -4.07, "conduction": 1.61}, "those_edges_as_the_layer_of_defects_shifts_them_eV": {"valence": -3.73, "conduction": 1.95}, "peaks_that_it_adds_in_that_gap": "none found", "bader_electrons_gained_by_the_electrode": -0.4, "bader_charges": {"La256": 2.18, "O153": -1.35, "O177": -1.34, "O149": -1.39, "O164": -1.35, "O175": -1.4, "O145": -1.4}, "their_changes_from_the_clean_stack": {"O153": 0.01, "O177": 0.02, "O149": 0.01, "O164": 0.01, "O175": 0.01, "O145": 0.01}, "spin_on_the_near_atoms_muB": 0.0, "shift_of_the_oxide's_bands_eV_by_distance_from_that_interface": {"4 Å": 0.15, "7 Å": 0.3, "11 Å": 0.34, "15 Å": 0.23, "17 Å": 0.12}}, "LAK": {"oxide_edges_nearest_the_defect_in_the_clean_stack_eV": {"valence": -3.39, "conduction": 1.41}, "those_edges_as_the_layer_of_defects_shifts_them_eV": {"valence": -3.05, "conduction": 1.75}, "peaks_that_it_adds_in_that_gap": "none found", "bader_electrons_gained_by_the_electrode": -0.41, "bader_charges": {"La256": 2.17, "O153": -1.35, "O177": -1.34, "O149": -1.39, "O164": -1.35, "O145": -1.4, "O175": -1.4}, "their_changes_from_the_clean_stack": {"O153": 0.01, "O177": 0.02, "O149": 0.02, "O164": 0.02, "O145": 0.02, "O175": 0.01}, "spin_on_the_near_atoms_muB": 0.0, "shift_of_the_oxide's_bands_eV_by_distance_from_that_interface": {"4 Å": 0.15, "7 Å": 0.3, "11 Å": 0.34, "15 Å": 0.22, "17 Å": 0.11}}, "r²SCAN": {"oxide_edges_nearest_the_defect_in_the_clean_stack_eV": {"valence": -3.32, "conduction": 1.26}, "those_edges_as_the_layer_of_defects_shifts_them_eV": {"valence": -2.99, "conduction": 1.59}, "peaks_that_it_adds_in_that_gap": "none found", "bader_electrons_gained_by_the_electrode": -0.39, "bader_charges": {"La256": 2.14, "O153": -1.33, "O177": -1.32, "O149": -1.37, "O164": -1.32, "O145": -1.37, "O175": -1.38}, "their_changes_from_the_clean_stack": {"O153": 0.01, "O177": 0.02, "O149": 0.01, "O164": 0.02, "O145": 0.02, "O175": 0.01}, "spin_on_the_near_atoms_muB": 0.0, "shift_of_the_oxide's_bands_eV_by_distance_from_that_interface": {"4 Å": 0.14, "7 Å": 0.29, "11 Å": 0.33, "15 Å": 0.22, "17 Å": 0.11}}}, "run_times": ["search of the defect's forms with the learned potential PET-MAD (255 atoms): 151 s on 16 vCPUs (Intel Xeon).", "relaxation with r²SCAN (255 atoms): 154 s on 16 vCPUs (AMD EPYC).", "single point with r²SCAN, 4 runs (255 atoms): 282 to 1,449 s each on 32 vCPUs (AMD EPYC, Intel Xeon).", "relaxation with r²SCAN, 5 runs (255 atoms): 503 to 1,080 s each on 32 vCPUs (AMD EPYC, Intel Xeon).", "relaxations with a learned potential, and not DFT (255 atoms): 9 s on one shared H100.", "single point with HSE06 (255 atoms): 253 s on one H100.", "relaxation with HSE06, 2 runs (255 atoms): 40 to 69 s each on one H200.", "single point with HSE06, 2 runs (255 atoms): 215 to 268 s each on one H200.", "single point with LAK, 2 runs (255 atoms): 1,455 to 2,354 s each on 32 vCPUs (AMD EPYC, Intel Xeon)."]}